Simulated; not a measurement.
{"material": "amorphous Y₄₀Al₃₅Hf₂₅ oxide", "family": "amorphous high-κ oxides", "design": {"base": "Y", "second": "Al", "second_percent": 35, "third": "Hf", "third_percent": 25, "fourth": null, "fourth_percent": 0, "nitrogen": 0}, "nominal_atomic_percent": {"Al": 13.33, "Hf": 9.52, "O": 61.9, "Y": 15.24}, "method": "The learned potential PET-MAD-S 1.6 cooled 6 melts of about 98 atoms (starting temperature 3900 to 4500 K) at 87 to 98 K/ps, with its pressure corrected to DFT's, to 45% of their starting temperature, and then to 300 K in a few ps. r²SCAN+rVV10 then relaxed each glass's atoms and volume at 0 K. Springs kept the hot anions from pairing. So fast a quench leaves more disorder than a real glass has, and the composition may really crystallise or unmix. VASP then calculated the cells in r²SCAN+rVV10 at one k-point, without spin. A cell counts as relaxed if no force is over 0.15 eV/Å. A learned potential proposes how the ions follow a strain or a field, and directions in which it slides are pinned. That can leave one cell's modulus a fifth too high. The moduli are Voigt's averages, an upper bound. Neighbours are counted within 1.32 times the cation's usual distance to its three nearest anions, and their means are over the cations. The mean bond length averages each kind of bond's median. The formation energy is from the elements' crystals and molecules, whose runs had their own cutoff and k-meshes, with no correction. The electrons' responses are plain r²SCAN's. The spectrum is of independent electrons on a finer mesh, with the empty bands raised by HSE06's shift. Tauc's line is fitted where α is 30,000 to 200,000 per cm, and no gap is given where it ends well below the cells' lowest transitions. The index is at 633 nm, from ε∞ in a finite field, with that spectrum's dispersion.", "check_against_measurements": {"summary": "Against measurements on dense films and bulk glasses of oxides and oxynitrides, this method's mean error, and its root-mean-square error in a change, were: density 1% low and 5% (45 cases); Young's modulus 18% low and 21% (29 cases); index 1% high and 3% (34 cases); dielectric constant κ 3% low and 37% (76 cases); Tauc gap 13% low and 23% (31 cases, and 1 with no value). Over amorphous materials of all sorts, they were 1% high and 2% for 50 bond lengths, and 1% high and 13% for 53 coordination numbers. No formation energy or thermal conductivity was compared.", "properties": {"density": {"bar": "met", "least_change_taken_as_resolved": "12%"}, "Young's modulus": {"bar": "missed, with an error in a change of 21% (23% among films), against a bar of 11% and 64% for predicting no change", "least_change_taken_as_resolved": "26%"}, "refractive index": {"bar": "missed, with an error in a change of 4.1% among films, against a bar of 3.5% and 19% for predicting no change", "least_change_taken_as_resolved": "7%"}, "dielectric constant κ": {"bar": "missed, with an error in a change of 37% (45% among films), against a bar of 15% and 90% for predicting no change", "least_change_taken_as_resolved": "57%"}, "Tauc gap": {"bar": "missed, with an error in a change of 23%, against a bar of 9% and 39% for predicting no change", "least_change_taken_as_resolved": "26%"}, "mean bond length": {"bar": "missed, with an error in a change of 2.7% among films, against a bar of 2% and 22% for predicting no change", "least_change_taken_as_resolved": "4%"}, "mean coordination number": {"bar": "missed, with an error in a change of 13% (15% among films), against a bar of 10% and 69% for predicting no change", "least_change_taken_as_resolved": "17%"}}}, "density_g_per_cm3": {"mean": 5.737, "standard_error": 0.036, "cells": 6}, "youngs_modulus_gpa": {"mean": 133.801, "standard_error": 3.923, "cells": 5}, "refractive_index": {"mean": 1.907, "standard_error": 0.009, "cells": 4}, "static_dielectric_constant": {"mean": 15.034, "standard_error": 0.543, "cells": 4}, "tauc_gap_ev": {"mean": 5.737, "standard_error": 0.045, "cells": 4}, "mean_coordination": {"mean": 5.719, "standard_error": 0.041, "cells": 6}, "mean_bond_length_angstrom": {"mean": 2.111, "standard_error": 0.003, "cells": 6}, "formation_energy_ev_per_atom": {"mean": -3.62, "standard_error": 0.004, "cells": 6}, "reuss_lower_bound_on_youngs_modulus_gpa": 126.498, "neighbours": {"Al": {"O": {"number": 4.462, "median_distance_angstrom": 1.795}}, "Hf": {"O": {"number": 6.089, "median_distance_angstrom": 2.091}}, "O": {"Al": {"number": 0.956, "median_distance_angstrom": 1.795}, "Hf": {"number": 0.937, "median_distance_angstrom": 2.091}, "Y": {"number": 1.626, "median_distance_angstrom": 2.309}}, "Y": {"O": {"number": 6.578, "median_distance_angstrom": 2.309}}}, "spectrum": {"note": "Near and below the gap it includes the defect states that so fast a quench leaves.", "photon_energy_ev": [4.7, 5.2, 5.7, 6.2, 6.7, 7.2, 7.7, 8.2, 8.7], "epsilon_2": [0.0, 0.0, 0.051, 0.237, 0.835, 1.799, 2.939, 3.73, 4.187]}, "notes_on_the_results": {"remarks": ["Cell 5 gave no elastic constants. They came out unstable, which this method's noise can cause.", "HSE06's highest filled and lowest empty levels at Γ, which may be a defect's, lie 4.94, 5.37, 5.28, 5.33 eV apart in the cells. It puts the six levels on each side of the gap 1.11 eV further apart, on average, than r²SCAN does.", "Tauc's line is fitted to the cells' mean r²SCAN spectrum of independent electrons, raised by that much, where α is 30,000 to 200,000 cm⁻¹. α first reaches 10,000 cm⁻¹ at 5.85 eV and 100,000 cm⁻¹ at 6.65 eV.", "The cells' own indices are 1.925, 1.882, 1.912, 1.907, and those cells' mean density is 5.709 g/cm³."]}, "run_times": ["melt and quench on the learned potential PET-MAD-S 1.6 (with VASP's single points, to correct its pressure), 6 runs (97 to 100 atoms): 5,057 to 8,276 s each on 4 vCPUs (AMD EPYC).", "r²SCAN+rVV10 relaxation in VASP, 6 runs (97 to 100 atoms): 332 to 543 s each on 16 vCPUs (AMD EPYC, Intel Xeon).", "r²SCAN response to a field in VASP, 4 runs (97 to 100 atoms): 880 to 1,687 s each on 16 vCPUs (AMD EPYC, Intel Xeon).", "r²SCAN+rVV10 force constants in VASP, 4 runs (97 to 100 atoms): 575 to 1,108 s each on 16 vCPUs (AMD EPYC, Intel Xeon).", "r²SCAN+rVV10 elastic constants in VASP, 5 runs (97 to 100 atoms): 850 to 1,670 s each on 16 vCPUs (AMD EPYC, Intel Xeon).", "HSE06 levels in VASP, 4 runs (97 to 100 atoms): 196 to 297 s each on 16 vCPUs (AMD EPYC).", "r²SCAN optical spectrum in VASP, 4 runs (97 to 100 atoms): 575 to 663 s each on 16 vCPUs (AMD EPYC, Intel Xeon).", "r²SCAN+rVV10 elastic constants in VASP, with no result: 1,003 s on 16 vCPUs (AMD EPYC)."]}